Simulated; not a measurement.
{"material": "Al0.83Sc0.17N with La on 2.08% of the cation sites, stress-free", "series": ["Wurtzites with 1 La on cation sites, in a cell of 48 formula units, stress-free: the host changes", "Al0.83Sc0.17N with 1 X on cation sites, in a cell of 48 formula units, stress-free: the element X changes", "Al0.83Sc0.17N with n La on cation sites, in a cell of 48 formula units, stress-free: the number n changes"], "method": "Plane-wave PAW DFT in our DFT code, with static nuclei, in a neutral periodic cell of 48 formula units, Al39Sc8LaN48. Structures were searched with the learned potential PET-MAD, which also proposed the steps, and relaxed on r²SCAN+rVV10's forces at the k-point (¼, ¼, ¼). Values in r²SCAN, PBEsol and LDA are each relaxed again in that functional, on its own lattice, and HSE06's are single points on the r²SCAN+rVV10 structures. Energies, gaps and charges are taken on four k-points that include Γ, after a search for lower electronic states, which also tries spin in the main method, and in the others if the gap is narrow. A gap is between the last filled and the first empty level there, a defect's included. The smooth cutoff is centred at 570 eV, or 510 eV in HSE06. The cell's size and c/a are free, and it keeps its hexagonal shape. The cations are in one fixed quasi-random arrangement. Coordinations are Hoppe's effective ones, with their weighted bond lengths. The dopants' and vacancies' sites aren't searched again in the reversed state, so it can differ in energy. Uniform reversal is a climbing elastic band on which the columns of atoms along c are held in step. The atoms are otherwise free. A barrier is its top over the starting state. That top wasn't tested for a second unstable direction, so a lower way may lie beside it. The polarisation is half the charge that a reversal moves along c, by Berry phases. Those phases, and the images' and the reversed state's energies, are at (¼, ¼, ¼). The steepest slope is the field along c at which the band's own path would run downhill throughout. Nothing is relaxed in a field, so it only estimates the intrinsic coercive field. Real films switch by nuclei and moving walls, at lower fields. The free path holds no atoms, and its barrier depends on the cell's size. It was searched with PET-MAD, on which its way between the saddles rests. The other methods have only the saddle that is highest in the main one.", "known_errors": ["The checks against measurements give mean differences, for r²SCAN+rVV10 unless another method is named. Our marks were set beforehand. A value's is in brackets, and changes between compositions or stresses have to be within 50% of their size, with 80% going the right way.", "The polarisation, against the remanent one of AlScN, AlBN, AlYN, AlGdN, GaScN and ZnMgO films: 7% off on 15 values (mark 10%); the changes are 37% off; 6 of 6 go the right way. This met our marks.", "The steepest slope of a uniform reversal's energy against its polarisation, in stress-free cells, against alloy films' coercive fields: 4.0 times as large on 9 values (mark 50%). This missed our marks. In clamped AlScN it's 6 times. Films switch by nuclei and moving walls.", "That slope's relative changes, against those of coercive fields: the changes are 39% off; 12 of 14 go the right way. This met our marks.", "Barriers have no measured values. Other dopants weren't checked, nor the effects of vacancies.", "VASP's r²SCAN+rVV10 differs by 1% on 6 barriers (of 228 meV per formula unit on average).", "In undoped crystals, on 24 barriers (of 409 meV per formula unit on average), the differences from the RPA are 3% for r²SCAN+rVV10, 4% for r²SCAN, 8% for PBEsol, 4% for LDA and 2% for HSE06.", "The free path is searched twice, the second time harder, and the lower sound one is kept. ", "Our DFT code warns that the Berry phases' mesh is coarse, but 2×2×4 k-points changed 7 polarisations by 0.2% at most.", "Another quasi-random arrangement of the dopants changed 12 uniform barriers by 4% on average, and 19 meV per formula unit at most."], "starting_state": {"r²SCAN+rVV10": {"a_A": 3.194, "c_A": 5.039, "c_over_a": 1.578, "mean_u": 0.3861, "least_and_most_buckling_of_a_column_A": [0.35, 0.66], "volume_per_cation_site_A3": 22.26, "by_element": {"Al": {"coordination": 4.0, "bond_A": 1.903, "bader_charge_e": 2.5}, "La": {"coordination": 4.0, "bond_A": 2.285, "bader_charge_e": 1.77}, "Sc": {"coordination": 4.0, "bond_A": 2.064, "bader_charge_e": 1.88}, "N": {"coordination": 3.8, "bond_A": 1.921, "bader_charge_e": -2.38}}}, "gap_eV": {"r²SCAN+rVV10": 3.76, "HSE06": 4.64}}, "uniform_reversal": {"by the layered hexagonal structure": {"motion": "Each buckled layer flattens, and buckles the other way.", "barrier_meV_per_formula_unit": {"r²SCAN+rVV10": 172.3, "r²SCAN": 181.7, "PBEsol": 133.3, "LDA": 129.9, "HSE06": 168.0}, "polarisation_uC_per_cm2": {"r²SCAN+rVV10": 123.0, "r²SCAN": 122.9, "PBEsol": 121.7, "LDA": 123.3}, "steepest_slope_as_a_field_there_and_back_MV_per_cm": {"r²SCAN+rVV10": [22.0, 22.3], "r²SCAN": [23.0, 23.6], "PBEsol": [17.8, 18.2], "LDA": [17.9, 18.2]}, "reversed_state's_energy_meV_per_formula_unit": {"r²SCAN+rVV10": 2.6, "r²SCAN": 2.5, "PBEsol": 2.2, "LDA": 2.4}, "r²SCAN+rVV10": {"anions'_mean_travel_against_the_cations_A": 1.149, "effective_charge_of_an_anion_over_that_travel_e": -2.97, "images": {"charge_switched_uC_per_cm2": [0.0, 8.2, 20.7, 39.3, 65.8, 101.0, 148.0, 171.7, 193.3, 213.2, 227.5, 238.2, 245.9], "energy_meV_per_formula_unit": [0.0, 11.9, 48.0, 101.6, 152.3, 170.9, 172.1, 163.6, 135.4, 88.7, 45.2, 14.2, 2.6], "largest_force_left_eV_per_A": 0.06}}, "top": {"r²SCAN+rVV10": {"a_A": 3.367, "c_A": 4.313, "c_over_a": 1.281, "mean_u": 0.5215, "least_and_most_buckling_of_a_column_A": [-0.11, -0.06], "volume_per_cation_site_A3": 21.17, "by_element": {"Al": {"coordination": 4.4, "bond_A": 1.953, "bader_charge_e": 2.51}, "La": {"coordination": 4.8, "bond_A": 2.283, "bader_charge_e": 1.76}, "Sc": {"coordination": 4.7, "bond_A": 2.091, "bader_charge_e": 1.88}, "N": {"coordination": 4.3, "bond_A": 1.972, "bader_charge_e": -2.39}}}, "gap_eV": {"r²SCAN+rVV10": 2.6, "HSE06": 3.46}}}}, "lowest_free_path_found": {"search": "PET-MAD relaxed 10 paths, towards 1 reversed state. The one that was kept, by its r²SCAN+rVV10 top, began as the route by the layered hexagonal structure, taken by single columns. It has 22 high summits in PET-MAD, of which r²SCAN+rVV10 refined 1.", "barrier_meV_per_formula_unit": {"r²SCAN+rVV10": 73.1, "r²SCAN": 69.2, "PBEsol": 71.3, "LDA": 74.5, "HSE06": 68.5}, "r²SCAN+rVV10": {"barrier_eV_per_cell": 3.51, "barrier_over_the_lowest_uniform_one": 0.42, "columns_at_the_top": {"under a fifth of the way": 13, "on their way": 1, "over four fifths of the way": 10}}, "top": {"r²SCAN+rVV10": {"a_A": 3.204, "c_A": 5.109, "c_over_a": 1.595, "mean_u": 0.4818, "least_and_most_buckling_of_a_column_A": [-0.67, 0.69], "volume_per_cation_site_A3": 22.71, "by_element": {"Al": {"coordination": 3.9, "bond_A": 1.895, "bader_charge_e": 2.5}, "La": {"coordination": 4.0, "bond_A": 2.302, "bader_charge_e": 1.8}, "Sc": {"coordination": 4.0, "bond_A": 2.07, "bader_charge_e": 1.89}, "N": {"coordination": 3.7, "bond_A": 1.914, "bader_charge_e": -2.38}}}, "gap_eV": {"r²SCAN+rVV10": 3.51, "HSE06": 4.36}}}, "changes": {"from": "AlN with Sc on 16.7% of the cation sites, stress-free", "the barrier to uniform reversal by the layered hexagonal structure, in meV per formula unit": {"r²SCAN+rVV10": 22.9, "r²SCAN": 23.0, "PBEsol": 17.3, "LDA": 18.2, "HSE06": 21.1, "methods_agree_on_the_sign": "yes"}, "the barrier on the lowest free path found, in meV per formula unit": {"r²SCAN+rVV10": -3.7, "r²SCAN": -4.8, "PBEsol": -2.5, "LDA": -1.9, "HSE06": -5.2, "methods_agree_on_the_sign": "too close to tell"}, "the polarisation that reverses by the layered hexagonal structure, in μC/cm²": {"r²SCAN+rVV10": -0.4, "r²SCAN": -0.6, "PBEsol": -0.6, "LDA": -0.5, "methods_agree_on_the_sign": "yes"}}, "r²SCAN+rVV10_structure_at_the_top_by_the_layered_hexagonal_structure": {"cell_A": [[10.102, 0.0, 0.0], [0.0, 11.664, 0.0], [0.0, 0.0, 8.626]], "fractional_positions": {"Al": "0.0007 0.0018 0.9653; 0.1648 0.2442 0.9641; 0.0000 0.1644 0.2153; 0.1684 0.4005 0.2106; 0.9974 0.0029 0.4671; 0.1636 0.2450 0.4679; 0.9993 0.1657 0.7171; 0.1630 0.4060 0.7205; 0.9999 0.4912 0.9485; 0.1678 0.7588 0.9522; 0.1679 0.9295 0.2118; 0.9986 0.4891 0.4832; 0.1660 0.7595 0.4792; 0.9985 0.6667 0.7148; 0.1614 0.9250 0.7196; 0.3321 0.0019 0.9618; 0.5010 0.2484 0.9687; 0.3345 0.1683 0.2106; 0.4982 0.4107 0.2114; 0.5022 0.2482 0.4637; 0.3335 0.1670 0.7212; 0.3285 0.4945 0.9650; 0.5013 0.7538 0.9602; 0.4988 0.9238 0.2147; 0.5044 0.7552 0.4715; 0.5042 0.9205 0.7171; 0.8338 0.2486 0.9585; 0.6661 0.1665 0.2195; 0.6696 0.0015 0.4657; 0.8332 0.2449 0.4736; 0.6667 0.1649 0.7131; 0.8316 0.4145 0.7145; 0.6684 0.5012 0.9669; 0.8328 0.7539 0.9495; 0.8348 0.9263 0.2204; 0.6676 0.4989 0.4653; 0.8301 0.7570 0.4821; 0.6703 0.6688 0.7146; 0.8358 0.9224 0.7125", "La": "0.0018 0.6629 0.2161", "Sc": "0.3338 0.0029 0.4710; 0.5049 0.4118 0.7228; 0.3355 0.6707 0.2158; 0.3282 0.4922 0.4657; 0.3337 0.6691 0.7181; 0.6690 0.0016 0.9694; 0.8314 0.4044 0.2188; 0.6642 0.6727 0.2186", "N": "0.0013 0.0035 0.2251; 0.1675 0.2402 0.2233; 0.9998 0.1652 0.4797; 0.1552 0.4032 0.4847; 0.9975 0.0041 0.7298; 0.1651 0.2424 0.7311; 0.9972 0.1666 0.9751; 0.1632 0.4097 0.9698; 0.0112 0.4707 0.2348; 0.1812 0.7756 0.2311; 0.0011 0.6636 0.4983; 0.1543 0.9201 0.4828; 0.9994 0.4927 0.7212; 0.1579 0.7621 0.7248; 0.9991 0.6637 0.9466; 0.1661 0.9227 0.9715; 0.3348 0.0068 0.2206; 0.5001 0.2465 0.2238; 0.3339 0.1796 0.4804; 0.5112 0.4098 0.4730; 0.3335 0.0010 0.7314; 0.5017 0.2363 0.7312; 0.3339 0.1676 0.9742; 0.5000 0.4156 0.9795; 0.3286 0.4840 0.2183; 0.4997 0.7667 0.2283; 0.3343 0.6764 0.4774; 0.5123 0.9159 0.4808; 0.3217 0.4914 0.7328; 0.5125 0.7579 0.7276; 0.3322 0.6670 0.9722; 0.4898 0.9150 0.9744; 0.6654 0.0040 0.2308; 0.8336 0.2321 0.2328; 0.6654 0.1659 0.4772; 0.8288 0.4126 0.4848; 0.6699 0.0021 0.7223; 0.8323 0.2474 0.7224; 0.6686 0.1780 0.9785; 0.8338 0.4136 0.9675; 0.6552 0.4952 0.2240; 0.8212 0.7727 0.2392; 0.6659 0.6650 0.4843; 0.8347 0.9237 0.4802; 0.6782 0.5069 0.7316; 0.8319 0.7568 0.7166; 0.6692 0.6701 0.9677; 0.8459 0.9126 0.9763"}}, "run_times": ["one route's r²SCAN+rVV10 relaxations and elastic bands in our DFT code, with starts and steps from PET-MAD (96 atoms): 1,088 s on 8 vCPUs (AMD EPYC).", "a search for paths with PET-MAD, and its r²SCAN+rVV10 saddles in our DFT code, 2 runs (96 atoms): 2,528 to 4,124 s each on 16 vCPUs (AMD EPYC).", "r²SCAN+rVV10 single points in our DFT code, with a search for lower electronic states and Bader charges (96 atoms): 420 s on 16 vCPUs (AMD EPYC).", "the phases, bands and saddle relaxed again in r²SCAN, in our DFT code, with steps from PET-MAD (96 atoms): 406 s on 8 vCPUs (AMD EPYC).", "r²SCAN single points in our DFT code, with a search for lower electronic states (96 atoms): 131 s on 16 vCPUs (AMD EPYC).", "the phases, bands and saddle relaxed again in PBEsol, in our DFT code, with steps from PET-MAD (96 atoms): 536 s on 8 vCPUs (AMD EPYC).", "PBEsol single points in our DFT code, with a search for lower electronic states (96 atoms): 50 s on 16 vCPUs (AMD EPYC).", "the phases, bands and saddle relaxed again in LDA, in our DFT code, with steps from PET-MAD (96 atoms): 557 s on 8 vCPUs (AMD EPYC).", "LDA single points in our DFT code, with a search for lower electronic states (96 atoms): 36 s on 16 vCPUs (AMD EPYC).", "HSE06 single points in our DFT code, with a search for lower electronic states (96 atoms): 45 s on one H200.", "r²SCAN+rVV10 single points in our DFT code, with a search for lower electronic states and Berry phases (96 atoms): 249 s on 16 vCPUs (AMD EPYC).", "r²SCAN single points in our DFT code, with a search for lower electronic states and Berry phases (96 atoms): 278 s on 16 vCPUs (AMD EPYC).", "PBEsol single points in our DFT code, with a search for lower electronic states and Berry phases (96 atoms): 81 s on 16 vCPUs (AMD EPYC).", "LDA single points in our DFT code, with a search for lower electronic states and Berry phases (96 atoms): 52 s on 16 vCPUs (AMD EPYC)."]}